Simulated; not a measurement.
{"formula": "Sm3Co4Sn13", "space_group": "Pm-3n", "property": "Mössbauer parameters", "of": {"nucleus": "119Sn"}, "method": {"name": "r²SCAN", "program": "our DFT code", "known_error": "In our tests its isomer shifts missed 27 measured ones by 0.12 mm/s on average, and its splittings were typically a quarter off, and too large for tin(II)."}, "notes": ["The parameters are for atoms at rest. Velocities are for the γ ray of 23.87 keV. The splitting has the sign of eQVzz, for the excited level's tabulated quadrupole moment Q of −132 mb (Stone, IAEA, INDC(NDS)-0833, 2021). A site's number counts its element's sites in the structure's order.", "The isomer shift is against CaSnO₃ or SnO₂, from the density at the nucleus by a straight line that is fitted to the measured shifts of 27 sites. How well it ranks similar crystals hasn't been tested. Any hyperfine field from the 4f moments of Sm is left out.", "Spin–orbit coupling is left out, which can move the gradients at and beside Sn. In our tests it moved some heavy elements' by next to nothing, and Bi's in Bi₂Se₃ by over half.", "The remaining notes are on the crystal's structure and ground state.", "Sm is calculated as trivalent, with its 4f electrons held in the core, so their moment and levels are left out. Its PAW file is pslibrary's, regenerated with an added f projector that was set by agreement with VASP.", "r²SCAN puts the magnetic metals Cr, Fe and Co too low in energy beside many of their compounds, so one that has been made can seem unstable, most of all where that element is among its competing phases. r²SCAN puts grey tin, the reference for Sn, about 0.1 eV per atom too far below white tin, the metal (against the real difference in Mehl et al., arXiv:2010.07168). So a metal's formation energy can be about 0.1 eV too high for each Sn atom, as our fit to measured intermetallics also finds, with a wide scatter. That changes its energy above the hull only where elemental Sn is a competing phase.", "The ground state's values with spin–orbit coupling are our DFT code's without it, plus the changes that VASP finds in r²SCAN, since our DFT code can't add it with our PAW files that hold 4f electrons in the core."], "structure": {"cell": {"a": 9.538}, "sites": [["Sm", "6c", 0.25, 0, 0.5], ["Co", "8e", 0.25, 0.25, 0.25], ["Sn", "2a", 0, 0, 0], ["Sn", "24k", 0, 0.1579, 0.303]], "relaxed_in": "r²SCAN", "starting_structure": "a calculated one from the Materials Project"}, "values": {"sites": {"Sn1": {"isomer_shift_mm_per_s": 2.59, "quadrupole_splitting_mm_per_s": 0}, "Sn2": {"isomer_shift_mm_per_s": 2.11, "quadrupole_splitting_mm_per_s": -1.8, "Vzz_1e21_V_per_m2": 20.5, "asymmetry": 0.59, "Vzz_axis": "at 90° to its shortest bond (to Co)"}}, "mean_isomer_shift_mm_per_s": 2.15}, "ground_state": {"method": "r²SCAN", "program": "our DFT code", "energy_above_hull_meV_per_atom": 37, "magnetic_order_without_4f_moments": "none"}, "notes_on_the_results": {"notes": ["By Löwdin's projections, Sn1's valence shell holds 1.59 s and 2.46 p electrons; Sn2's valence shell holds 1.47 s and 2.66 p electrons, of which the p orbital along the axis of Vzz holds 0.74 electrons, and the two across it 0.96 each on average. These counts move charge from anions to cations, so they compare only between sites with like neighbours, and to about 0.03 electron. In our tests such counts followed large changes of a gradient, but not always those of about 10%. In a few test crystals an s electron was worth about +3.6 mm/s of shift, and a p electron −0.4."]}, "run_times": {"this_property": ["Our DFT code, r²SCAN single point with electric field gradients, 2 runs (40 atoms): 22 s (54 k-points) and 32 s (128 k-points) on 16 vCPUs (Intel Xeon).", "Our DFT code, r²SCAN single point (40 atoms, 108 k-points): 46 s on 16 vCPUs (Intel Xeon).", "Together these used 27 vCPU-minutes."]}}